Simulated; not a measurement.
{"formula": "Na2BaFeV2O8", "space_group": "C2/m", "property": "electric field gradients and quadrupole couplings", "method": {"name": "r²SCAN+U (U = 2.5 eV on Fe and 1 eV on V)", "program": "dft", "known_error": "In our tests on 74 crystals, none a known magnet or with a U, 83 quadrupole couplings lay typically 10% from the measured ones, but small ones can be far off, and in four salts with nearly degenerate d orbitals Fe's Mössbauer splittings were mostly 1.6 to 3 times too large."}, "notes": ["The gradients are for atoms at rest. Vzz is the tensor's principal value of largest size. A coupling is the size of eQVzz/h, for the isotope's tabulated quadrupole moment Q (Stone, IAEA, INDC(NDS)-0833, 2021). A site's number counts its element's sites in the structure's order.", "The gradients are those of the magnetic state, whose order, uneven filling of the orbitals or slight distortion can give a site a gradient or an asymmetry that the structure's symmetry forbids. Where it makes a site's atoms differ, the largest is given. An NQR line leaves out the hyperfine field of that order, which would split it.", "The remaining notes are on the crystal's structure and ground state.", "In our tests on oxides, the gap in r²SCAN with a U missed measured ones by 0.5 eV on average, and was about as often too wide as too narrow.", "r²SCAN+U can choose the wrong magnetic order, or give one to a crystal that really has none.", "With a U, an order of the d orbitals can distort a crystal far more than it really does."], "caution": "The crystal's structure or ground state is in some doubt; see the notes after the results.", "values": {"sites": {"Na": {"Vzz_1e21_V_per_m2": -0.67, "asymmetry": 0.16, "Vzz_axis": "along c (towards a neighbouring O)", "isotope": "23Na", "quadrupole_coupling_size_MHz": 1.69, "highest_NQR_line_MHz": 0.851}, "Ba": {"Vzz_1e21_V_per_m2": -18.5, "asymmetry": 0.03, "isotope": "137Ba", "quadrupole_coupling_size_MHz": 105, "highest_NQR_line_MHz": 52.8}, "Fe": {"Vzz_1e21_V_per_m2": 18.4, "asymmetry": 0.06}, "V": {"Vzz_1e21_V_per_m2": -2.31, "asymmetry": 0.14, "isotope": "51V", "quadrupole_coupling_size_MHz": 2.9, "highest_NQR_line_MHz": 0.62}, "O1": {"Vzz_1e21_V_per_m2": 2.53, "asymmetry": 0.21, "isotope": "17O", "quadrupole_coupling_size_MHz": 1.57, "highest_NQR_line_MHz": 0.466}, "O2": {"Vzz_1e21_V_per_m2": 0.73, "asymmetry": 0.18, "isotope": "17O", "quadrupole_coupling_size_MHz": 0.454, "highest_NQR_line_MHz": 0.135}, "O3": {"Vzz_1e21_V_per_m2": 2.8, "asymmetry": 0.17, "isotope": "17O", "quadrupole_coupling_size_MHz": 1.73, "highest_NQR_line_MHz": 0.517}}}, "structure": {"cell": {"a": 9.767, "b": 5.564, "c": 7.066, "beta": 90.02}, "sites": [["Na", "4i", 0.3366, 0, 0.6624], ["Ba", "2a", 0, 0, 0], ["Fe", "2c", 0, 0, 0.5], ["V", "4i", 0.333, 0, 0.2273], ["O", "4i", 0.1692, 0, 0.3132], ["O", "4i", 0.335, 0, 0.9883], ["O", "8j", 0.085, 0.2517, 0.683]], "relaxed_in": "r²SCAN+U (U = 2.5 eV on Fe and 1 eV on V)", "starting_structure": "a measured one from the Crystallography Open Database"}, "ground_state": {"method": "r²SCAN+U", "program": "dft", "energy_above_hull_meV_per_atom": 0, "magnetic_order": "ferromagnetic", "kind_of_order_is_decided_in_this_method": false}, "notes_on_the_results": {"notes": ["The remaining notes are on the crystal's structure and ground state.", "The crystal's structure is within 0.1 Å of space group P-3m1.", "The crystal's relaxation began in space group P-3m1 with 14 atoms in the primitive cell, and didn't keep that symmetry.", "The magnetic order is undecided, since the lowest states are too close to rank with confidence.", "The gap depends on the order: in r²SCAN+U and on the same k-points, another state, with opposed spins and no net moment, has a gap that is 0.07 eV wider.", "The electrons with a U may settle in several states, and this is the lowest that a search found in this cell."]}, "run_times": {"this_property": ["r²SCAN+U single point with electric field gradients (14 atoms, 240 k-points, spin-polarised): 37 s on 16 vCPUs (AMD EPYC)."]}}